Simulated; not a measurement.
{"formula": "RbNiBr3", "space_group": "P6_3/mmc", "property": "surface energy and band edges", "of": {"face": "(2 1 -3 0)", "termination": "half a plane of Br, with Br (out of RbBr) at 0.39 Å, Rb (out of RbBr) at 1.13 Å, half a plane of Br at 1.54 Å, 2 Ni at 1.93 Å, 2 Br at 2.35 Å, RbBr at 2.74 Å, RbBr at 3.49 Å, 2 Br at 3.89 Å and 2 Ni at 4.31 Å beneath it as cut"}, "method": {"name": "r²SCAN+U+rVV10 (U = 2.4 eV on Ni) on a slab, with HSE06 for the band edges that are marked so", "program": "dft", "known_error": "Magnets with a gap are untested, and on ten faces of other crystals ionisation energies were on average 0.8 eV too low in r²SCAN and 0.4 eV off in HSE06, and up to 1.7 and 1.1 too low. No slab in those tests had a U."}, "notes": ["The slab was started in the crystal's magnetic order, and no other was tried at the face.", "The band edges are the crystal's own, and leave out the face's states in the gap.", "The moments are sizes, for each element's outermost atoms, however deep those lie. Each is within a sphere whose radius is about 0.4 of its atom's shortest bond, so a change in that bond at the face changes the value by that alone.", "The cut isn't flat, but goes round some atoms.", "The cut breaks 20.1 Rb–Br (3.64 to 3.78 Å) bonds per nm², for the two new faces together.", "With a U, the d or f electrons at a face may have several states, and no other was sought.", "The slab is bare and stoichiometric. A learned potential (PET-OMat) chose its cut and starting positions, from which r²SCAN+U+rVV10 relaxed it, with its middle held. A reconstruction may have been missed.", "The remaining notes are on the crystal's structure and ground state.", "In our tests on five chlorides and bromides, the gap in r²SCAN with a U was up to 1.5 eV too narrow.", "r²SCAN+U+rVV10 can choose the wrong magnetic order, or give one to a crystal that really has none."], "structure": {"cell": {"a": 7.283, "c": 6.185}, "sites": [["Rb", "2c", "1/3", "2/3", 0.25], ["Ni", "2a", 0, 0, 0], ["Br", "6h", 0.8385, 0.677, 0.25]], "relaxed_in": "r²SCAN+U+rVV10 (U = 2.4 eV on Ni)", "starting_structure": "a measured one from the Crystallography Open Database", "slab": {"atoms": 100, "thickness_A": 23.8, "surface_cell": {"a": 6.18, "b": 19.27, "gamma": 90.0}}}, "values": {"surface_energy_J_per_m2": 0.25, "ionisation_energy_eV": 6.64, "electron_affinity_eV": 3.95, "ionisation_energy_hse06_eV": 7.08, "electron_affinity_hse06_eV": 3.46, "gap_at_face_eV": 2.1, "filled_surface_states_above_valence_top_eV": 0.49, "empty_surface_states_below_conduction_bottom_eV": 0.11, "tensile_surface_stress_averaged_over_directions_N_per_m": -0.1, "outer_atoms_move_out_from_slab_middle_A": {"Br": -0.06}, "moment_within_spheres_of_topmost_atoms_μB": {"Ni": 1.63}, "their_moment_within_spheres_in_the_crystal_μB": {"Ni": 1.62}}, "ground_state": {"method": "r²SCAN+U+rVV10", "program": "dft", "energy_above_hull_meV_per_atom": 0, "magnetic_order": "antiferromagnetic"}, "notes_on_the_results": {"notes": ["Another cut of this face gives 0.39 J/m²."]}, "run_times": {"this_property": ["The learned potential PET-OMat, first guess at the structure, which DFT may not use (20 atoms): 10 s on 4 vCPUs (AMD EPYC).", "The learned potential PET-OMat, screening and relaxations of candidate slabs, 4 runs: from 2.1 min (at most 96 atoms, 1 face) to 5.2 min (at most 96 atoms, 9 faces) on 16 vCPUs (AMD EPYC), summing to 15 min.", "r²SCAN+U+rVV10 relaxation in a fixed cell, 10 runs (spin-polarised, cell with vacuum): from 25 s (20 atoms, 9 k-points, 3 steps) to 5.5 min (100 atoms, 3 k-points, 8 steps) on 16 vCPUs (AMD EPYC), summing to 20 min.", "r²SCAN+U+rVV10 single point, 17 runs (spin-polarised): from 12 s (20 atoms, 24 k-points) to 6.6 min (100 atoms, 8 k-points, cell with vacuum) on 16 vCPUs (AMD EPYC), summing to 26 min.", "r²SCAN+U+rVV10 single point (20 atoms, 4 k-points, spin-polarised, cell with vacuum): 16 s on 4 vCPUs (AMD EPYC).", "r²SCAN+U+rVV10 single point with band energies, 5 runs (spin-polarised, cell with vacuum): from 67 s (40 atoms, 12 k-points, bands at 16 k-points) to 9.3 min (100 atoms, 8 k-points, bands at 11 k-points) on 16 vCPUs (AMD EPYC), summing to 24 min.", "r²SCAN+U+rVV10 single point with band energies (20 atoms, 18 k-points, bands at 1 k-point, spin-polarised): 20 s on 4 vCPUs (AMD EPYC).", "HSE06 single point with band energies (20 atoms, 18 k-points, bands at 4 k-points, spin-polarised): 35 s on 32 vCPUs (AMD EPYC).", "HSE06 single point, 5 runs (spin-polarised, cell with vacuum): from 39 s (20 atoms, 4 k-points) to 4.3 min (60 atoms, 2 k-points) on 16 vCPUs (AMD EPYC), summing to 12 min.", "Together these used 26 vCPU-hours.", "These runs were for 5 cuts of its faces together."]}}